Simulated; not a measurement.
{"formula": "Ti2VGa3", "space_group": "Immm", "property": "plasma frequency and Fermi velocity", "method": {"name": "r²SCAN", "program": "The DFT code and BoltzTraP2 26.3.1", "known_error": "In our tests on 28 metals, its plasma frequencies missed the measured ones by 13% in the median and were mostly too high, most of all in the magnets Fe and FeSn, at 1.7 and 2.6 times the measured."}, "notes": ["BoltzTraP2 interpolated the bands from 300 irreducible k-points. The sums over the Fermi surface are at 300 K, without spin–orbit coupling, averaged over magnetic domains. The plasma frequency is Drude's, unscreened. All electrons are taken to have one mean free path λ, which isn't calculated. Correlations that make electrons heavier are left out.", "These are the figures of the magnetic order that is given, and can change much with that order."], "caution": "The crystal's structure or ground state is in some doubt; see the notes after the results.", "structure": {"cell": {"a": 3.605, "b": 3.874, "c": 13.465}, "sites": [["Ti", "4i", 0, 0, 0.1621], ["V", "2b", 0, 0.5, 0.5], ["Ga", "2d", 0.5, 0, 0.5], ["Ga", "4i", 0, 0, 0.3588]], "relaxed_in": "r²SCAN", "starting_structure": "a calculated one from the Alexandria database"}, "values": {"plasma_frequency_eV": 2.93, "rms_fermi_velocity_1e5_m_per_s": 3.21, "resistivity_times_mean_free_path_1e-16_ohm_m2": 19.1, "lowest_plasma_frequency_eV": 2.25, "highest_plasma_frequency_eV": 3.93, "resistivity_times_mean_free_path_along_best_axis_1e-16_ohm_m2": 10.6, "resistivity_times_mean_free_path_along_worst_axis_1e-16_ohm_m2": 31.8}, "ground_state": {"method": "r²SCAN", "program": "dft", "energy_above_hull_meV_per_atom": 60, "magnetic_order": "antiferromagnetic"}, "notes_on_the_results": {"notes": ["The plasma frequency is 3.93 eV along a, 2.28 along c and 2.25 along b, with a root mean square of 2.93. On their own k-mesh, these sums have 0.50 states per eV and atom at the Fermi level.", "The resistivity times λ is 10.6 × 10⁻¹⁶ Ω m² along a, 31.5 along c and 31.8 along b, with a harmonic mean of 19.1.", "The remaining notes are on the crystal's structure and ground state.", "Only some starts reach its moments, and DFT often gives such a metal moments that the real one lacks, so this one's may not be real."]}, "run_times": {"this_property": ["r²SCAN single point with band energies, 3 runs (12 atoms, 525 k-points, spin-polarised): from 29 s (bands at 128 k-points) to 46 s (bands at 320 k-points) on 16 vCPUs (AMD EPYC), summing to 1.9 min.", "BoltzTraP2, band interpolation and Boltzmann transport, 2 runs (12 atoms, 16 bands): 5 s (128 irreducible k-points) and 6 s (300 irreducible k-points) on 4 vCPUs (AMD EPYC).", "Together these used 31 vCPU-minutes."]}}